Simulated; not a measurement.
{"formula": "NaLiFeI5", "space_group": "C2/c", "property": "Bader charges", "method": {"name": "r²SCAN+U+rVV10 (U = 2.5 eV on Fe), with Bader's analysis of the density", "program": "our DFT code", "known_error": "In our tests on over 100 crystals, our DFT code's and VASP's mean charges of an element differed by 0.01 e in the median, and by about 0.3 e at most, in perchlorates, where our DFT code's match a calculation with all the electrons."}, "notes": ["Sites are numbered by element in the order of the structure's list, and are given only where an element's atoms differ by 0.05 e or more.", "A Bader charge is not an oxidation state: in a salt it's usually smaller, and in an alloy it also counts how the atoms share the space.", "Our own script averages the atoms' charges, and gives any maximum of the density on a bond between two like atoms of a non-metal or metalloid to those atoms.", "The values leave out spin–orbit coupling.", "The remaining notes are on the crystal's structure and ground state.", "In our tests on five chlorides and bromides, the gap in r²SCAN with a U was up to 1.5 eV too narrow.", "r²SCAN+U+rVV10 can choose the wrong magnetic order, or give one to a crystal that really has none."], "structure": {"cell": {"a": 10.221, "b": 12.325, "c": 10.092, "beta": 112.29}, "sites": [["Na", "4e", 0, 0.3336, 0.25], ["Li", "4a", 0, 0, 0], ["Fe", "4e", 0, 0.6644, 0.25], ["I", "4e", 0, 0.0848, 0.25], ["I", "8f", 0.1351, 0.2192, 0.6352], ["I", "8f", 0.1736, 0.4561, 0.9463]], "relaxed_in": "r²SCAN+U+rVV10 (U = 2.5 eV on Fe)", "starting_structure": "a calculated one from the Alexandria database"}, "values": {"mean_charges_e": {"Na": 0.89, "Li": 0.91, "Fe": 1.13, "I": -0.59}, "charges_of_unlike_sites_e": {"I1": -0.8, "I2": -0.54, "I3": -0.53}, "mean_basin_volumes_Å3": {"Na": 12.1, "Li": 4.3, "Fe": 14.2, "I": 52.5}}, "ground_state": {"method": "r²SCAN+U+rVV10", "program": "our DFT code", "energy_above_hull_meV_per_atom": 96, "magnetic_order": "antiferromagnetic"}, "run_times": {"this_property": ["Our DFT code, r²SCAN+U+rVV10 single point with Bader charges (32 atoms, 48 k-points, spin-polarised): 1.9 min on 16 vCPUs (AMD EPYC)."]}}